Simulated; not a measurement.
{"step": "CH3O* → CH3* + O*", "face": "Co(0001)", "about": "Part of a network of reactions for the thermal atomic layer deposition of Co on itself. The slab was cut from the crystal at rev-vdW-DF2's lattice (a = 2.478, c = 4.003 Å), and is 6.0 Å thick, with its lowest 50% of atoms held. It's a magnet in rev-vdW-DF2, with up to 1.7 μB on an atom, and the learned potentials that proposed its structures take no spin. In rev-vdW-DF2's tests of this slab with Cl, CO and an adatom, a finer k-mesh than the energies' moved an energy of adsorption by up to 0.02 eV (1.2%), a wider cell (where the site was the same) by 0.01 eV (0.7%), and more held layers by 0.02 eV (0.9%), where the percentages are of those energies' mean size. r²SCAN+rVV10 makes the clean slab a stronger magnet than rev-vdW-DF2 does (1.80 μB an atom against 1.67), and can stand apart on it: counted from CH₄ and H₂, it puts a C atom 0.67 eV higher, against at most 0.13 on the pure metals without spin.", "method": "Plane-wave PAW DFT in our DFT code. rev-vdW-DF2 made the structures and vibrations, from starts that learned potentials proposed, and r²SCAN+rVV10, optB88-vdW and RPBE are single points on those structures. optB88-vdW is close kin to rev-vdW-DF2, so their agreement shows little, and RPBE has no dispersion, so it binds large fragments too weakly. A star marks what is adsorbed. Each fragment is alone in its cell on a clean face, where a film that grows is crowded and rough. Energies are electronic, with no zero-point energy unless they say so. The slab is Co64, with its lowest 32 atoms held, in a cell of 0.85 nm² by 22.5 Å, with a dipole correction. Its k-mesh is 2×2 shifted for structures and 3×3 shifted for energies, which are extrapolated from a Gaussian smearing of 0.2 eV. Each energy had a search for lower electronic states. rev-vdW-DF2's also tested for a magnet, and the other methods have spin only where it found one. Wavenumbers are with the slab held still, so by the reduced mass the stretch of a bond to one of its atoms is too low, by up to about half where that atom is much the lighter. Reactants and products are each at their lowest found, and apart, from runs that aren't among those timed here. Atoms count as bonded within 1.22 times the sum of their covalent radii plus 0.1 Å, and hollows of different stacking aren't told apart.", "search": "The learned potential PET-MAD began 18 scans and 40 guesses with the bonds half made, and refined the lowest, which it also tried at 24 other places. Another learned potential climbed from 32 copies of the lowest tops. DFT tried 3 of the lowest paths, and a lower one may exist. Moves between sites and conformers are taken to be faster than the step. One calculator jumped between all these structures, which is the likely cause of any warning on its trajectory's energy.", "known_errors": ["Against 15 barriers of small molecules on Ru, Rh, Ir and NiAl, derived from measurements (three are those of functionals that match molecular beams, one of them RPBE), the mean absolute error was 0.41 eV (46% of the mean size) in rev-vdW-DF2, 0.50 (55%) in r²SCAN+rVV10, 0.35 (39%) in optB88-vdW and 0.16 (18%) in RPBE. On average rev-vdW-DF2 put the 7 from the gas 0.56 eV (77%) too low, the 5 splittings on the surface 0.29 eV (31%) too low and the 3 recombinations 0.28 eV (22%) too high. In rev-vdW-DF2, 29 differences between them of over 0.2 eV (0.87 on average) were 58% off, and 86% had the right sign. So rev-vdW-DF2 missed our pass mark (0.2 eV and 25%, with differences under 50% off and 85% right in sign). RPBE met it. Trends between faces are barely tested. No measured case had a halogen, a precursor or a large ligand, or was on Mo or a silicide.", "A random 162 steps were searched again on PET-MAD alone, about three times as hard and from another seed. In rev-vdW-DF2 its top was over 0.1 eV lower (about 14% of a typical barrier) in 24, and that much higher in 11. Only 10 of the lower ones were converged saddles that lead to the products, and those were at most 0.5 eV lower.", "As a test of the program alone, VASP made r²SCAN+rVV10 single points on the same structures for 1099 steps of smaller fragments without spin. Its barriers differed from our DFT code's by a mean 0.004 eV (0.6% of their mean size), and by at most 0.03."], "outcome": "The top is a saddle that was converged on DFT's forces, with a negative curvature along its mode. DFT relaxations from its two sides gave the structures before and after it. Those could stop at 0.05 eV/Å, so either may be a shelf and no true minimum.", "top_above_the_reactants_eV": {"rev-vdW-DF2": 1.36, "r²SCAN+rVV10": 1.57, "optB88-vdW": 1.37, "RPBE": 1.46, "range": "0.21 eV, 15% of their mean size (0.21 eV without RPBE)"}, "reaction_energy_eV": {"rev-vdW-DF2": -0.48, "r²SCAN+rVV10": -0.38, "optB88-vdW": -0.39, "RPBE": -0.25, "range": "0.23 eV, 61% of their mean size (0.10 eV without RPBE)", "signs": "agree"}, "rates": {"about": "By transition-state theory, at kT/h over the highest in free energy of the top and the two sides, with no tunnelling, diffusion or count of equivalent paths. Where two fragments meet, a constant is per site, and is to be multiplied by both coverages. The adsorbate's atoms vibrate harmonically on a rigid slab, with imaginary modes and those under 50 cm⁻¹ raised to that, which understates the entropy of what is loosely bound.", "°C": [200, 300, 400], "forward": {"rev-vdW-DF2_zero_point_change_to_the_top_eV": -0.11, "rev-vdW-DF2_prefactor_over_the_top_at_300_°C_per_s": "6.4e+12", "log10_rate_constant_per_s": {"rev-vdW-DF2": [-0.6, 1.8, 3.5], "r²SCAN+rVV10": [-2.7, 0.0, 2.0], "optB88-vdW": [-0.7, 1.8, 3.5], "RPBE": [-1.7, 0.9, 2.8], "range": [2.1, 1.8, 1.5], "range_without_RPBE": [2.1, 1.8, 1.5]}}, "backward": {"rev-vdW-DF2_zero_point_change_to_the_top_eV": 0.02, "rev-vdW-DF2_prefactor_over_the_top_at_300_°C_per_s": "2.8e+13", "log10_rate_constant_per_s": {"rev-vdW-DF2": [-6.5, -2.9, -0.5], "r²SCAN+rVV10": [-7.6, -3.9, -1.3], "optB88-vdW": [-5.6, -2.3, 0.1], "RPBE": [-5.1, -1.8, 0.5], "range": [2.5, 2.1, 1.8], "range_without_RPBE": [2.0, 1.6, 1.4]}}}, "in_rev-vdW-DF2": {"apart": {"CH3O*": "O to 3 Co", "CH3*": "C to 3 Co", "O*": "O to 3 Co"}, "along_the_path": {"before": {"eV_against_the_top_on_the_structures_mesh": -1.3, "parting_C1–O5_Å": 1.44, "bonded": "O to 3 Co"}, "top": {"eV_against_the_top_on_the_structures_mesh": 0.0, "parting_C1–O5_Å": 1.9, "bonded": "C to 1 Co; O to 3 Co"}, "after": {"eV_against_the_top_on_the_structures_mesh": -1.73, "parting_C1–O5_Å": 3.17, "bonded": "C to 3 Co; O to 3 Co"}}, "at_the_top": {"bonds_to_the_slab_Å": {"C1–Co(s)": [2.32], "O5–Co(s)": [1.9, 1.9, 1.91]}, "own_bonds_Å": {"C1–H2": 1.1, "C1–H3": 1.09, "C1–H4": 1.09}, "bader_charge_e": -0.7, "bader_charges_e": {"C1": 0.01, "H2": 0.05, "H3": 0.07, "H4": 0.07, "O5": -0.89}, "work_function_eV": {"clean": 5.21, "with_it": 4.7}, "d_band_centre_of_the_bonded_atoms_when_clean_eV": -1.39, "moment_of_the_cell_μB": {"clean": 106.89, "with_it": 106.36}, "largest_move_of_a_slab_atom_Å": 0.18, "wavenumbers_cm-1": "590i 106 174 187 259 348 391 665 817 1095 1358 1370 2905 3076 3157", "structure_Å": "C1 0.00 0.00 2.49; H2 0.93 -0.54 2.24; H3 -0.75 -0.63 2.96; H4 0.18 0.97 2.96; O5 -1.26 0.73 1.27; Co(s) 0.08 -0.05 0.17; Co(s) -2.49 -0.06 0.05; Co(s) -1.20 2.18 0.05"}}, "run_times": ["a search for a fragment's poses with the learned potential PET-MAD (69 atoms): 316 s on 16 vCPUs (Intel Xeon).", "a search for a step's saddles with the learned potential PET-MAD (69 atoms): 1,425 s on 16 vCPUs (AMD EPYC).", "rev-vdW-DF2 search for a saddle and its ends in our DFT code, with the learned potential PET-MAD choosing the steps, 2 runs (69 atoms): 938 to 2,511 s each on 16 vCPUs (Intel Xeon).", "rev-vdW-DF2 relaxation of a slab in our DFT code (64 atoms): 82 s on 16 vCPUs (Intel Xeon).", "rev-vdW-DF2 single point on a slab in our DFT code, with a search for lower electronic states, 3 runs (64 to 69 atoms): 138 to 294 s each on 16 vCPUs (AMD EPYC, Intel Xeon).", "r²SCAN+rVV10 single point on a slab in our DFT code, with a search for lower electronic states, 2 runs (64 to 69 atoms): 241 to 272 s each on 16 vCPUs (AMD EPYC).", "optB88-vdW single point on a slab in our DFT code, with a search for lower electronic states, 2 runs (64 to 69 atoms): 229 to 277 s each on 16 vCPUs (Intel Xeon).", "RPBE single point on a slab in our DFT code, with a search for lower electronic states, 2 runs (64 to 69 atoms): 124 to 168 s each on 16 vCPUs (AMD EPYC, Intel Xeon).", "searches for saddles and their ends with a learned potential, and not DFT (69 atoms): 20 s on one shared H100.", "rev-vdW-DF2 force constants of an adsorbate by finite differences in our DFT code (69 atoms): 1,117 s on 16 vCPUs (Intel Xeon)."]}